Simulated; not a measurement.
{"formula": "SrMgAu2Zn", "space_group": "I-4m2", "property": "orbital make-up of the electronic states", "method": {"name": "r²SCAN, with Löwdin's projections of the states", "program": "our DFT code", "known_error": "In our tests on 61 crystals, our DFT code and VASP agreed within 0.05 eV on a centre and 1 point on a share nine times in ten, but another choice of orbitals often changes a share by 10 to 60% of itself, and typically moves a centre by 0.1 eV, or by 0.3 for an early metal's d and 0.7 for a metal's p."}, "notes": ["Our DFT code projects the states on free atoms' orbitals, made orthogonal by Löwdin's method, and our own script averages over energy, so counts and shares are approximate.", "A shell's centre is the mean energy of the middle 80% of its filled states, over all its element's atoms, and its marks are the means around their 10% and 90% points. Its count includes its share of the bonds, so a formally empty shell has one too.", "In our tests against measurement (in arXiv:1505.05245 and arXiv:2007.11150), r²SCAN put the d states of Zn and Cd 1.6 to 3.2 eV too high.", "Energies are from the Fermi level, and states are counted down to −12 eV, or −17 for Zn 3d. A shell may have gaps between its marks, so its centre is a mean and needn't be a level. Weight in a distant band can pull a mark far out, and the centre too.", "Densities of states are of both spins, and are converged to about 5%, except beside narrow peaks and in dips. Those at the Fermi level are averaged over about 0.1 eV, so beside a steep edge they take in its tail.", "The empty d shell of Sr is projected on for the shares, and not for the counts.", "The d shell of Sr is wide enough to take in part of the neighbours' states, so its weight at the Fermi level can be too high.", "These states are calculated without spin–orbit coupling, which would split Au 5d."], "caution": "Some of these results are doubtful; see the notes after them.", "values": {"filled_shells": {"Au 5d": {"electrons_per_atom": 9.8, "centre_eV": -4.94, "lower_mark_eV": -5.8, "upper_mark_eV": -4.1}, "Zn 3d": {"electrons_per_atom": 10.0, "centre_eV": -7.5, "lower_mark_eV": -7.6, "upper_mark_eV": -7.0}}, "states_at_the_fermi_level_per_eV_per_atom": 0.45, "mean_states_per_eV_per_atom_in_ranges_from_the_fermi_level": {"−1.5 to 0 eV": 0.33, "−0.3 to 0 eV": 0.38, "0 to 0.3 eV": 0.48, "0 to 1.5 eV": 0.48}, "shares_at_the_fermi_level_percent": {"Sr 4d": 32, "Au 5d": 4, "the rest": 63}, "states_at_the_fermi_level_per_eV_per_atom_of_its_element": {"Sr 4d": 0.72, "Au 5d": 0.05, "Zn 3d": 0.004}}, "structure": {"cell": {"a": 4.258, "c": 12.293}, "sites": [["Sr", "2a", 0, 0, 0], ["Mg", "2c", 0, 0.5, 0.25], ["Au", "4e", 0, 0, 0.3843], ["Zn", "2d", 0, 0.5, 0.75]], "relaxed_in": "r²SCAN", "starting_structure": "a calculated one from the Open Quantum Materials Database"}, "ground_state": {"method": "r²SCAN", "program": "our DFT code", "energy_above_hull_meV_per_atom": 8, "magnetic_order": "none"}, "notes_on_the_results": {"notes": ["Within 1.5 eV of the Fermi level the density of states, per eV and atom and averaged over about 0.1 eV, is highest (0.52) at +1.15 eV. Within 1.5 eV of the Fermi level it is lowest (0.17) at the lower end of that range.", "The rest of the states lies in shells that aren't named, such as most elements' outer s, or in no orbital, as between the atoms. At the Fermi level it is so large that the named shells are a poor description. Most metals' empty p shells aren't projected on, so their neighbours' counts and shares take in part of that weight."]}, "run_times": {"this_property": ["Our DFT code, r²SCAN single point with density of states, 2 runs (5 atoms, 9×9×9 k-mesh, 16×16×16 k-mesh for the density of states): 50 to 56 s each on 4 vCPUs (AMD EPYC).", "Of these, the runs added for the analysis of the shells (methods run: r²SCAN) used 3.3 vCPU-minutes.", "Of these, the runs added for the analysis of the Fermi level (methods run: r²SCAN) used 3.7 vCPU-minutes.", "A calculation may also rest on runs that weren't added for it."]}}